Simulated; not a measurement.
{"fragment": "CH3I", "formula": "CH3I", "face": "Pt(111)", "about": "Part of a network of reactions for the thermal atomic layer deposition of Pt on itself. The slab was cut from the crystal at rev-vdW-DF2's lattice (a = 3.954 Å), and is 6.8 Å thick, with its lowest 50% of atoms held. In rev-vdW-DF2's tests of this slab with Cl, CO and an adatom, a finer k-mesh than the energies' moved an energy of adsorption by up to 0.02 eV (1.5%), a wider cell (where the site was the same) by 0.03 eV (1.7%), and more held layers by 0.04 eV (2.7%), where the percentages are of those energies' mean size.", "method": "Plane-wave PAW DFT. rev-vdW-DF2 made the structures and vibrations, from starts that learned potentials proposed, and r²SCAN+rVV10, optB88-vdW and RPBE are single points on those structures. optB88-vdW is close kin to rev-vdW-DF2, so their agreement shows little, and RPBE has no dispersion, so it binds large fragments too weakly. A star marks what is adsorbed. Each fragment is alone in its cell on a clean face, where a film that grows is crowded and rough. Energies are electronic, with no zero-point energy unless they say so. The slab is Pt76, with its lowest 38 atoms held, in a cell of 1.29 nm² by 25 Å, with a dipole correction. Its k-mesh is 2×2 shifted for structures and 3×3 shifted for energies, which are extrapolated from a Gaussian smearing of 0.2 eV. Each energy had a search for lower electronic states. rev-vdW-DF2's also tested for a magnet, and the other methods have spin only where it found one. Free molecules and solids were relaxed in rev-vdW-DF2 too, in cells and meshes of their own, and each method has one cutoff for them and the slab. Atoms count as bonded within 1.22 times the sum of their covalent radii plus 0.1 Å, and hollows of different stacking aren't told apart. Wavenumbers are with the slab held still, so by the reduced mass the stretch of a bond to one of its atoms is too low, by up to about half where that atom is much the lighter.", "search": "The learned potential PET-MAD relaxed 40 starts, which were made by docking it at random sites. It then tried 16 changes to the lowest. Another learned potential relaxed 96 more starts. DFT relaxed 5 of the proposed structures.", "known_errors": ["Against 9 binding energies of H, O and small molecules on Ru, Rh and Ir, derived from measurements, the mean absolute error was 0.33 eV (29% of the mean size) in rev-vdW-DF2, 0.49 (43%) in r²SCAN+rVV10, 0.33 (29%) in optB88-vdW and 0.29 (25%) in RPBE. In rev-vdW-DF2, all of them were too strong. RPBE's error is mostly that of NH₃ and two alkanes, which it binds too weakly or not at all. In rev-vdW-DF2, 7 differences between them of over 0.2 eV (0.61 on average) were 25% off, and 100% had the right sign. So rev-vdW-DF2 missed our pass mark (0.2 eV and 25%, with differences under 50% off and 85% right in sign). Trends between faces are barely tested. No measured case had a halogen, a precursor or a large ligand, or was on Mo or a compound.", "A random 75 early fragments were searched again, about three times as hard and from another seed. In rev-vdW-DF2 that found a state over 0.1 eV lower (3% of a mean formation energy) in 6 of them, by at most 0.8 eV. The larger ones among them had had about 50 to 65 starts on PET-MAD, where later ones have 112."], "adsorption_energy_eV": {"reaction": "CH3I(g) → CH3I*", "rev-vdW-DF2": -1.06, "r²SCAN+rVV10": -1.26, "optB88-vdW": -1.07, "RPBE": -0.26, "range": "1.00 eV, 110% of their mean size (0.20 eV without RPBE)", "signs": "agree"}, "formation_energy_eV": {"reaction": "CH4(g) + HI(g) → CH3I* + H2(g)", "rev-vdW-DF2": -0.4, "r²SCAN+rVV10": -0.53, "optB88-vdW": -0.44, "RPBE": 0.48, "range": "1.01 eV, 218% of their mean size (0.13 eV without RPBE)", "signs": "differ, but only by RPBE's"}, "desorption": {"about": "Whole, by detailed balance with an ideal gas, assuming that every collision sticks with no barrier, on 15 sites a nm². It may react sooner. The adsorbate's atoms vibrate harmonically on a rigid slab, with imaginary modes and those under 50 cm⁻¹ raised to that, which understates the entropy of what is loosely bound.", "°C": [200, 300, 400], "rev-vdW-DF2_zero_point_change_on_adsorbing_eV": 0.02, "free_energy_of_adsorption_at_10_Pa_eV": {"rev-vdW-DF2": [0.08, 0.31, 0.53], "r²SCAN+rVV10": [-0.12, 0.11, 0.33], "optB88-vdW": [0.07, 0.29, 0.52], "RPBE": [0.89, 1.11, 1.33]}, "log10_rate_constant_per_s": {"rev-vdW-DF2": [4.7, 6.5, 7.7], "r²SCAN+rVV10": [2.6, 4.7, 6.2], "optB88-vdW": [4.6, 6.4, 7.6], "RPBE": [13.3, 13.6, 13.7], "range": [10.7, 8.9, 7.5], "range_without_RPBE": [2.1, 1.8, 1.5]}}, "in_rev-vdW-DF2": {"bonded": "I to 1 Pt", "bonds_to_the_slab_Å": {"I5–Pt(s)": [2.63]}, "own_bonds_Å": {"C1–H2": 1.09, "C1–H3": 1.09, "C1–H4": 1.09, "C1–I5": 2.17}, "bader_charge_e": 0.35, "bader_charges_e": {"C1": -0.17, "H2": 0.06, "H3": 0.07, "H4": 0.07, "I5": 0.32}, "work_function_eV": {"clean": 5.95, "with_it": 5.01}, "d_band_centre_of_the_bonded_atoms_when_clean_eV": -2.18, "largest_move_of_a_slab_atom_Å": 0.08, "wavenumbers_cm-1": "20 23 32 106 117 128 476 855 860 1211 1386 1395 2969 3091 3098", "poses_and_their_eV_above_it_on_the_structures_mesh": [["I to 1 Pt", 0.0], ["I to 3 Pt", 0.01], ["I to 3 Pt", 0.05]], "structure_Å": "C1 0.00 0.00 3.41; H2 0.05 -0.04 4.50; H3 0.51 0.88 2.99; H4 -1.02 -0.10 3.02; I5 1.10 -1.73 2.69; Pt(s) 0.92 -1.45 0.08"}, "run_times": ["a search for a fragment's poses with the learned potential PET-MAD (81 atoms): 142 s on 16 vCPUs (Intel Xeon).", "relaxations with a learned potential, and not DFT (81 atoms): 8 s on one shared H100.", "rev-vdW-DF2 relaxation of a slab, 6 runs (76 to 81 atoms): 85 to 449 s each on 16 vCPUs (AMD EPYC, Intel Xeon).", "rev-vdW-DF2 single point on a slab, with a search for lower electronic states, 4 runs (76 to 81 atoms): 26 to 529 s each on 16 vCPUs (AMD EPYC).", "r²SCAN+rVV10 single point on a slab, with a search for lower electronic states, 2 runs (76 to 81 atoms): 201 to 499 s each on 16 vCPUs (AMD EPYC).", "optB88-vdW single point on a slab, with a search for lower electronic states, 2 runs (76 to 81 atoms): 106 to 150 s each on 16 vCPUs (AMD EPYC, Intel Xeon).", "RPBE single point on a slab, with a search for lower electronic states, 2 runs (76 to 81 atoms): 70 to 88 s each on 16 vCPUs (AMD EPYC, Intel Xeon).", "rev-vdW-DF2 force constants of an adsorbate by finite differences in the DFT code (81 atoms): 750 s on 16 vCPUs (AMD EPYC)."]}